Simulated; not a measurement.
{"formula": "GaPH4Cl4", "space_group": "I4_1/a", "property": "band gap", "method": {"name": "HSE06, without phonons or spin–orbit coupling, but for the values that name the coupling", "program": "dft", "known_error": "In our tests on crystals of molecules or rare-gas atoms, HSE06's gap was 2 to 4.6 eV narrower than our G₀W₀'s and 3.8 narrower than one measured band gap, though 0.3 above one edge of absorption."}, "notes": ["Coordinates of k are in the reciprocal axes of the conventional cell."], "caution": "The crystal's structure or ground state is in some doubt; see the notes after the results.", "values": {"band_gap_eV": 5.9, "gap_type": "indirect", "valence_top_at": "zone-boundary point k = (0, 0, 1)", "conduction_bottom_at": "Γ", "least_direct_gap_eV": 5.94, "least_direct_gap_at": "Γ", "band_gap_with_spin_orbit_eV": 5.89}, "structure": {"origin_choice": 2, "cell": {"a": 6.533, "c": 18.541}, "sites": [["Ga", "4a", 0, 0.25, 0.125], ["P", "4b", 0, 0.25, 0.625], ["H", "16f", 0.0981, 0.1072, 0.6689], ["Cl", "16f", 0.1177, 0.4929, 0.1946]], "relaxed_in": "r²SCAN+rVV10", "starting_structure": "a calculated one, made by putting other elements into a structure from the Materials Project or the Crystallography Open Database and relaxing it with the learned potential PET-OMat"}, "ground_state": {"method": "r²SCAN+rVV10", "program": "dft", "energy_above_hull_meV_per_atom": 9, "band_gap_eV": 4.98, "magnetic_order": "none"}, "notes_on_the_results": {"notes": ["The gap with spin–orbit coupling is HSE06's, less the 0.01 eV that the coupling takes from the gap in r²SCAN on this structure.", "The remaining notes are on the crystal's structure and ground state.", "The crystal's relaxation moved far from the starting structure.", "The crystal lies 9 meV per atom above another structure of this formula, one from our own calculations in space group P2_1/m."]}, "run_times": {"this_property": ["HSE06 single point with band energies (20 atoms, 16 k-points, bands at 4 k-points): 24 s on 16 vCPUs (Intel Xeon).", "r²SCAN single point, 2 runs (20 atoms): 15 s (32 k-points) and 15 s (100 k-points) on 4 vCPUs (Intel Xeon).", "r²SCAN single point with band energies (20 atoms, 32 k-points, bands at 49 k-points): 14 s on 16 vCPUs (Intel Xeon).", "r²SCAN single point with band energies (20 atoms, 32 k-points, bands at 12 k-points): 22 s on 4 vCPUs (Intel Xeon).", "r²SCAN+SOC single point with band energies (20 atoms, 32 k-points, with a search for the band edges over many further k-points): 24 s on 16 vCPUs (Intel Xeon).", "Together these used 20 vCPU-minutes.", "Of these, the runs added for a study of the band edges with spin–orbit coupling (methods run: r²SCAN, r²SCAN+SOC) used 14 vCPU-minutes.", "A calculation may also rest on runs that weren't added for it."]}}